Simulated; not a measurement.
{"formula": "La3CuSnS7", "space_group": "P6_3", "property": "Seebeck coefficient against doping and temperature", "of": {"carriers": "holes"}, "method": {"name": "Boltzmann equation at a constant relaxation time, on r²SCAN's bands with spin–orbit coupling", "program": "The DFT code and BoltzTraP2 26.3.1", "known_error": "In our only tests with gaps over 1 eV in r²SCAN, on three oxides and TiCoSb, whose gaps reach 2.2 eV, it fell short of all 14 measured coefficients, typically by a third. Our checks add no k-points between the lines that a note describes, so a value can occasionally be off by several times what they show, above all where many bands cross near an edge, as in a supercell."}, "notes": ["Each mass is that of one parabolic band with as many holes and the same conductivity or Seebeck coefficient.", "The values without an axis are for grains of all orientations side by side.", "While one sign of carrier conducts, the coefficient depends on how the relaxation time changes with energy, and not on its length. The second set of values has scattering in proportion to the density of states, which in doped crystals missed measurements by more, nearly always falling short, and sometimes had the wrong sign.", "The highest power factor is sought among the dopings of 10¹⁷ to 10²¹ per cm³ that give the coefficient the carriers' own sign, and leave the Fermi level within 0.5 eV of the gap.", "Doping only moves the Fermi level in the static crystal's bands, which is crude at 10²¹ per cm³. Phonon drag and polarons are left out, and whether the crystal can be so doped or so heated isn't calculated.", "The remaining notes are on the crystal's structure and ground state.", "r²SCAN puts Cu's and Ag's filled d levels too high, so such a compound's gap is typically 0.6 to 1.1 eV too narrow, and can close."], "structure": {"cell": {"a": 10.334, "c": 6.137}, "sites": [["La", "6c", 0.1352, 0.3569, 0], ["Cu", "2a", 0, 0, 0.0492], ["Sn", "2b", "1/3", "2/3", 0.4246], ["S", "2b", "1/3", "2/3", 0.8091], ["S", "6c", 0.0917, 0.5743, 0.2602], ["S", "6c", 0.0962, 0.2489, 0.5345]], "relaxed_in": "r²SCAN", "starting_structure": "a calculated one from the Materials Project"}, "values": {"net_doping_per_cm3": [1e+18, 1e+19, 1e+20, 1e+21], "seebeck_coefficient_microvolt_per_K": {"300 K": [608, 410, 220, 58], "600 K": [691, 493, 296, 105], "900 K": [736, 537, 339, 144]}, "seebeck_coefficient_with_scattering_by_density_of_states_microvolt_per_K": {"300 K": [537, 340, 152, 1], "600 K": [635, 437, 240, 55], "900 K": [693, 494, 297, 106]}, "seebeck_coefficient_by_axis_microvolt_per_K": {"a": {"300 K": [607, 410, 218, 53], "600 K": [686, 488, 290, 97], "900 K": [724, 526, 327, 128]}, "c": {"300 K": [615, 418, 231, 96], "600 K": [727, 529, 333, 154], "900 K": [798, 600, 403, 218]}}, "conductivity_over_relaxation_time_1e18_per_ohm_m_s": {"300 K": [0.013, 0.13, 1.2, 7.3], "600 K": [0.007, 0.07, 0.67, 4.7], "900 K": [0.0042, 0.042, 0.41, 3.2]}, "conductivity_over_relaxation_time_by_axis_1e18_per_ohm_m_s": {"a": {"300 K": [0.018, 0.18, 1.7, 9.6], "600 K": [0.0092, 0.092, 0.88, 6.0], "900 K": [0.0053, 0.053, 0.51, 3.9]}, "c": {"300 K": [0.0041, 0.041, 0.38, 2.7], "600 K": [0.0026, 0.026, 0.25, 2.0], "900 K": [0.0019, 0.019, 0.19, 1.7]}}, "undoped_seebeck_coefficient_microvolt_per_K": {"900 K": -693}, "undoped_seebeck_coefficient_with_scattering_by_density_of_states_microvolt_per_K": {"900 K": -767}, "undoped_seebeck_coefficient_by_axis_microvolt_per_K": {"a": {"900 K": -57}, "c": {"900 K": -1148}}, "undoped_conductivity_over_relaxation_time_1e18_per_ohm_m_s": {"900 K": 1.9e-05}, "undoped_conductivity_over_relaxation_time_by_axis_1e18_per_ohm_m_s": {"a": {"900 K": 1.2e-05}, "c": {"900 K": 3.3e-05}}, "undoped_carriers_of_each_sign_per_cm3": {"900 K": 1100000000000000.0}, "fermi_level_below_the_valence_band_top_eV": {"300 K": [-0.12, -0.06, 0.0, 0.1], "600 K": [-0.32, -0.2, -0.08, 0.06], "900 K": [-0.54, -0.36, -0.18, 0.02]}, "conductivity_mass_in_electron_masses": {"300 K": [2.1, 2.1, 2.3, 3.8], "600 K": [4.0, 4.0, 4.2, 6.1], "900 K": [6.7, 6.8, 6.9, 8.9]}, "seebeck_mass_in_electron_masses": {"300 K": [2.4, 2.4, 2.5, 2.0], "600 K": [2.3, 2.3, 2.3, 1.9], "900 K": [2.2, 2.2, 2.2, 1.9]}, "highest_power_factor_over_relaxation_time_1e10_W_per_m_K2_s": {"300 K": 6.4, "600 K": 7.6, "900 K": 7.4}, "doping_at_that_power_factor_per_cm3": {"300 K": 2e+20, "600 K": 3e+20, "900 K": 5e+20}, "seebeck_coefficient_at_that_power_factor_microvolt_per_K": {"300 K": 170, "600 K": 193, "900 K": 195}, "gap_of_these_bands_eV": 2.09}, "ground_state": {"method": "r²SCAN", "program": "dft", "energy_above_hull_meV_per_atom": 0, "magnetic_order": "none"}, "notes_on_the_results": {"notes": ["The bands have a gap of 2.09 eV, against a gap of 2.11 eV without spin–orbit coupling. r²SCAN puts empty f bands too low and filled ones too high, so these results would be unreliable if the narrow f bands of La lay near a band edge, which this calculation doesn't tell.", "Within 0.3 eV of their top, the valence bands have maxima at a point near k = (0, 0, 0.27) (2 valleys, in one spin–orbit branch), at a point near k = (0, 0, 0.18) (2 valleys, in one spin–orbit branch, 0.02 eV lower), at Γ (one valley, 0.06 eV lower), at a point near k = (0, 0, 0.17) (2 valleys, in one spin–orbit branch, 0.23 eV lower) and further off at other points. Here k is in the reciprocal axes of the conventional cell. Valleys with a barrier of under 15 meV between them count as one. Where the coupling parts the spins, a valley that is named for a point may lie beside it. Where two bands cross, the interpolation can make the crossing look like a valley.", "The sums count the calculated bands' states within 1.2 eV of the band edges, with BoltzTraP2's limit on the Fermi function's argument (fd._FD_XMAX) set to 60. For the second set, our script finds the mean squared velocity at each energy in bins of 0.005 meV, on up to eight randomly shifted k-meshes.", "BoltzTraP2 interpolated the bands from 225 k-points that symmetry leaves distinct, and misses further points near the edges by about 4 meV. The crystal's lattice planes lie up to 8.9 Å apart, so each k-point near a band edge was put on a line of 16 across the zone, at right angles to those planes. As a check, the sums were repeated with lines of half as many, with other random shifts. That changes the given tables of Seebeck coefficients and conductivities by 5% or less, with a coefficient's size taken as at least 86 μV/K and at most 500.", "The undoped values hang on the gap, and the coefficient above all on the assumption that electrons and holes have the same relaxation time. At 900 K they hold only for a perfect crystal, since a real one's defects can outnumber so few carriers. At 300 and 600 K so few carriers cross the gap that they aren't given."]}, "run_times": {"this_property": ["r²SCAN+SOC single point with band energies, 3 runs (24 atoms, 36 k-points): from 61 s (bands at 16 k-points) to 2.8 min (bands at 73 k-points) on 16 vCPUs (AMD EPYC), summing to 6.5 min.", "r²SCAN+SOC single point with band energies (24 atoms, 36 k-points, bands at 101 k-points): 8.6 min on 16 vCPUs (Intel Xeon).", "BoltzTraP2, band interpolation and Boltzmann transport, 2 runs (24 atoms, 70 bands): 23 s (225 irreducible k-points) and 24 s (145 irreducible k-points) on 4 vCPUs (AMD EPYC).", "BoltzTraP2, band interpolation and search for valleys (24 atoms, 70 bands, 130 irreducible k-points): 2 s on 4 vCPUs (AMD EPYC).", "Together these used 4.1 vCPU-hours."]}}